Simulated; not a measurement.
{"formula": "Ti3Cu4Ge4", "space_group": "Immm", "property": "Bader charges", "method": {"name": "r²SCAN, with Bader's analysis of the density", "program": "our DFT code", "known_error": "In our tests on over 100 crystals, our DFT code's and VASP's mean charges of an element differed by 0.01 e in the median, and by about 0.3 e at most, in perchlorates, where our DFT code's match a calculation with all the electrons."}, "notes": ["Sites are numbered by element in the order of the structure's list, and are given only where an element's atoms differ by 0.05 e or more.", "A Bader charge is not an oxidation state: in a salt it's usually smaller, and in an alloy it also counts how the atoms share the space.", "Our own script averages the atoms' charges, and gives any maximum of the density on a bond between two like atoms of a non-metal or metalloid to those atoms.", "Electrons between the atoms, as in an electride, count as an atom's unless the density has a maximum there."], "caution": "The crystal's structure or ground state is in some doubt; see the notes after the results.", "structure": {"cell": {"a": 3.839, "b": 6.533, "c": 12.723}, "sites": [["Ti", "2a", 0, 0, 0], ["Ti", "4j", 0.5, 0, 0.3827], ["Cu", "8l", 0, 0.3038, 0.3249], ["Ge", "4h", 0, 0.2007, 0.5], ["Ge", "4i", 0, 0, 0.2176]], "relaxed_in": "r²SCAN", "starting_structure": "a calculated one from the Alexandria database"}, "values": {"mean_charges_e": {"Ti": 1.35, "Cu": -0.23, "Ge": -0.79}, "charges_of_unlike_sites_e": {"Ge1": -1.03, "Ge2": -0.54}, "mean_basin_volumes_Å3": {"Ti": 11.3, "Cu": 12.9, "Ge": 18.5}}, "ground_state": {"method": "r²SCAN", "program": "our DFT code", "energy_above_hull_meV_per_atom": 68, "magnetic_order": "ferromagnetic"}, "notes_on_the_results": {"notes": ["The remaining notes are on the crystal's structure and ground state.", "DFT often gives a metal weak moments that the real one lacks, so this one's may not be real."]}, "run_times": {"this_property": ["Our DFT code, r²SCAN single point with Bader charges (11 atoms, 648 k-points, spin-polarised): 40 s on 16 vCPUs (AMD EPYC)."]}}